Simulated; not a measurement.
{"material": "CrSi on diamond(001)", "family": "contacts to diamond", "design": {"semiconductor": "diamond", "face": "(001)", "contact": "CrSi", "termination": null}, "method": "Our DFT code. The contact is strained by up to 7% to fit the semiconductor's face, in up to eight orientations. For each, the learned potential PET-MAD searches where the two crystals end and how their outer atoms lie. Cells are ranked by its interface energy plus its energy for straining 1 nm of the contact. The lowest four, of those within 0.4 J/m² of the lowest, are relaxed in r²SCAN with PAW at 480 eV. Each alternates semiconductor and contact, with no vacuum and two interfaces, which are searched separately. Unless the face is polar, its barrier is the mean of the two. The electrostatic potential in the semiconductor's middle places the bulk's HSE06 band edges against r²SCAN's Fermi level, and the result is the mean over the cells. A cell's k-mesh is shifted to leave out the zone's centre and its other high-symmetry points, so that r²SCAN's narrow gap holds the Fermi level back less. VASP supplied the edges' small steps from the k-mesh to the true extrema, and the valence edge's rise by spin–orbit coupling.", "check_against_measurements": {"summary": "This method failed its comparison with measurements on such contacts. Against published hole barriers of 38 contacts on bare or terminated diamond, it was 0.62 eV off (root mean square), and 0.31 eV too high on average. The difference between two contacts or terminations was 0.66 eV off, which ties with the 0.67 eV of predicting none. Compounds and interface energies are unchecked. That comparison came before terminated faces were made to keep their order, and a rerun of most of those cases was no better. The calculated gap is 5.30 eV, against a measured 5.47 (as quoted by Baumann and Nemanich, Journal of Applied Physics 83, 2072, 1998). So these values are this method's, and aren't known to be a real contact's.", "properties": {}}, "no_result": "1 of its 1 cells gave no result, as their electrons didn't reach self-consistency, their distances or energies were impossible, or their runs were lost.", "run_times": ["structure search with the learned potential PET-MAD (254 atoms): 1,430 s on 16 vCPUs (AMD EPYC)."]}